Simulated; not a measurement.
{"formula": "Ca2NiCuAs2", "space_group": "P-6m2", "property": "electric field gradients and quadrupole couplings", "method": {"name": "r²SCAN", "program": "dft", "known_error": "In our tests on 74 crystals, 83 quadrupole couplings of various elements lay typically 10% from the measured ones, and within 25% four times in five, though small ones can be far off."}, "notes": ["The gradients are for atoms at rest. Vzz is the tensor's principal value of largest size. A coupling is the size of eQVzz/h, for the isotope's tabulated quadrupole moment Q (Stone, IAEA, INDC(NDS)-0833, 2021). A site's number counts its element's sites in the structure's order."], "caution": "Some of these results are doubtful; see the notes after them.", "values": {"sites": {"Ca": {"Vzz_1e21_V_per_m2": -0.68, "asymmetry": 0.0, "isotope": "43Ca", "quadrupole_coupling_size_MHz": 0.672, "highest_NQR_line_MHz": 0.144}, "Ni": {"Vzz_1e21_V_per_m2": null}, "Cu": {"Vzz_1e21_V_per_m2": 8.61, "asymmetry": 0.0, "Vzz_axis": "along c", "isotope": "63Cu", "quadrupole_coupling_size_MHz": 45.8, "highest_NQR_line_MHz": 22.9}, "As1": {"Vzz_1e21_V_per_m2": -3.3, "asymmetry": 0.0, "isotope": "75As", "quadrupole_coupling_size_MHz": 24.9, "highest_NQR_line_MHz": 12.4}, "As2": {"Vzz_1e21_V_per_m2": -1.98, "asymmetry": 0.0, "isotope": "75As", "quadrupole_coupling_size_MHz": 14.9, "highest_NQR_line_MHz": 7.43}}}, "structure": {"cell": {"a": 4.055, "c": 8.26}, "sites": [["Ca", "2g", 0, 0, 0.2456], ["Ni", "1c", "1/3", "2/3", 0], ["Cu", "1f", "2/3", "1/3", 0.5], ["As", "1d", "1/3", "2/3", 0.5], ["As", "1e", "2/3", "1/3", 0]], "relaxed_in": "r²SCAN", "starting_structure": "a calculated one from the Open Quantum Materials Database"}, "ground_state": {"method": "r²SCAN", "program": "dft", "energy_above_hull_meV_per_atom": 5, "magnetic_order": "none"}, "notes_on_the_results": {"notes": ["In 10²¹ V/m², Vzz comes out as −0.65 (asymmetry 0.00) at Ni. That isn't given as a value, since it changes much with the k-points.", "By Löwdin's projections, Cu's d orbitals hold 9.74 electrons, and dxy + dx²−y² − (dxz + dyz)/2 − dz² is −0.06, with z along the axis of Vzz. These counts move charge from anions to cations, so they compare only between sites with like neighbours, and to about 0.03 electron. A positive imbalance makes Vzz more positive, but uneven p orbitals, which aren't counted, often outweigh it.", "At Ca, As1 and As2, a coarser mesh of k-points may change the gradient by up to a quarter, or by 0.04 × 10²¹ V/m² where it is small."]}, "run_times": {"this_property": ["r²SCAN single point with electric field gradients, 2 runs (6 atoms): 44 s (2,048 k-points) and 68 s (4,000 k-points) on 4 vCPUs (AMD EPYC).", "r²SCAN single point (6 atoms, 864 k-points): 30 s on 4 vCPUs (AMD EPYC).", "Together these used 9.5 vCPU-minutes."]}}